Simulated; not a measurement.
{"fragment": "CH3CCHC", "formula": "C4H4", "face": "θ-CuAl₂(101)", "about": "Part of a network of reactions for the thermal atomic layer deposition of CuAl2 on itself. The slab was cut from the crystal at rev-vdW-DF2's lattice (a = 6.044, c = 4.870 Å), and is 6.3 Å thick, with its lowest 42% of atoms held and Al and Cu outermost. In rev-vdW-DF2 its surface energy is 20% above that of the lowest face that was tried, (001), at chemical potentials midway between those of the film's equilibria with its two neighbouring solids. In rev-vdW-DF2's tests of this slab with Cl, CO and an adatom, a finer k-mesh than the energies' moved an energy of adsorption by up to 0.03 eV (2.5%), a wider cell (where the site was the same) by 0.01 eV (1.1%), and more held layers by 0.11 eV (10.4%), where the percentages are of those energies' mean size. By rev-vdW-DF2's static energies this ending would take up more Al even at the film's Al-poor limit, so a lone fragment here binds to a face that would probably be partly covered. The film is taken to be this form of the crystal, though it may grow in another, or be amorphous.", "method": "Plane-wave PAW DFT. rev-vdW-DF2 made the structures and vibrations, from starts that learned potentials proposed, and r²SCAN+rVV10, optB88-vdW and RPBE are single points on those structures. optB88-vdW is close kin to rev-vdW-DF2, so their agreement shows little, and RPBE has no dispersion, so it binds large fragments too weakly. A star marks what is adsorbed. Each fragment is alone in its cell on a clean face, where a film that grows is crowded and rough. Energies are electronic, with no zero-point energy unless they say so. The slab is Al48Cu24, with its lowest 30 atoms held, in a cell of 1.41 nm² by 22.5 Å, with a dipole correction. Its k-mesh is 2×2 shifted for structures and 3×3 shifted for energies, which are extrapolated from a Gaussian smearing of 0.2 eV. Each energy had a search for lower electronic states. rev-vdW-DF2's also tested for a magnet, and the other methods have spin only where it found one. Free molecules and solids were relaxed in rev-vdW-DF2 too, in cells and meshes of their own, and each method has one cutoff for them and the slab. Atoms count as bonded within 1.22 times the sum of their covalent radii plus 0.1 Å, and hollows of different stacking aren't told apart. Wavenumbers are with the slab held still, so by the reduced mass the stretch of a bond to one of its atoms is too low, by up to about half where that atom is much the lighter.", "search": "The learned potential PET-MAD relaxed 112 starts, which were made by docking it at random sites. It then tried 64 changes to the lowest. Another learned potential relaxed 144 more starts. DFT relaxed 5 of the proposed structures.", "known_errors": ["Against 9 binding energies of H, O and small molecules on Ru, Rh and Ir, derived from measurements, the mean absolute error was 0.33 eV (29% of the mean size) in rev-vdW-DF2, 0.49 (43%) in r²SCAN+rVV10, 0.33 (29%) in optB88-vdW and 0.29 (25%) in RPBE. In rev-vdW-DF2, all of them were too strong. RPBE's error is mostly that of NH₃ and two alkanes, which it binds too weakly or not at all. In rev-vdW-DF2, 7 differences between them of over 0.2 eV (0.61 on average) were 25% off, and 100% had the right sign. So rev-vdW-DF2 missed our pass mark (0.2 eV and 25%, with differences under 50% off and 85% right in sign). Trends between faces are barely tested. No measured case had a halogen, a precursor or a large ligand, or was on Mo or a compound.", "A random 75 early fragments were searched again, about three times as hard and from another seed. In rev-vdW-DF2 that found a state over 0.1 eV lower (3% of a mean formation energy) in 6 of them, by at most 0.8 eV. The larger ones among them had had about 50 to 65 starts on PET-MAD, where later ones have 112."], "first_starts_that_became_something_else_on_PET-MAD": {"cyclo[C(CH3)CCH]*": 12}, "formation_energy_eV": {"reaction": "4 CH4(g) → CH3CCHC* + 6 H2(g)", "rev-vdW-DF2": 4.58, "r²SCAN+rVV10": 5.09, "optB88-vdW": 4.49, "RPBE": 5.84, "range": "1.35 eV, 27% of their mean size (0.60 eV without RPBE)", "signs": "agree"}, "in_rev-vdW-DF2": {"bonded": "C to 3 Al; C to 1 Cu; C to 1 Al and 1 Cu", "bonds_to_the_slab_Å": {"C1–Al(s)": [2.01, 2.02, 2.08], "C2–Cu(s)": [2.33], "C4–Al(s)": [1.98], "C4–Cu(s)": [2.21]}, "own_bonds_Å": {"C1–C2": 1.47, "C2–H3": 1.11, "C2–C4": 1.4, "C4–C5": 1.51, "C5–H6": 1.1, "C5–H7": 1.1, "C5–H8": 1.1}, "bader_charge_e": -2.64, "bader_charges_e": {"C1": -1.85, "C2": -0.09, "H3": 0.01, "C4": -0.74, "C5": 0.03, "H6": -0.0, "H7": -0.01, "H8": 0.01}, "work_function_eV": {"clean": 4.6, "with_it": 4.39}, "d_band_centre_of_the_bonded_atoms_when_clean_eV": -3.3, "largest_move_of_a_slab_atom_Å": 0.72, "wavenumbers_cm-1": "119 158 187 248 258 354 363 437 495 632 847 941 990 1066 1092 1259 1351 1372 1421 1438 2890 2906 2959 2981", "poses_and_their_eV_above_it_on_the_structures_mesh": [["C to 3 Al; C to 1 Cu; C to 1 Al and 1 Cu", 0.0], ["C to 3 Al and 1 Cu; C to 1 Al and 1 Cu", 0.31], ["C to 3 Al; C to 1 Al", 0.41], ["C to 2 Al and 1 Cu; C to 1 Cu; C to 1 Al and 1 Cu", 0.55]], "structure_Å": "C1 0.00 0.00 0.09; C2 1.05 0.08 1.13; H3 1.02 -0.71 1.91; C4 2.02 1.07 1.29; C5 2.85 1.12 2.55; H6 2.94 0.13 3.02; H7 3.86 1.51 2.37; H8 2.37 1.80 3.28; Al(s) 0.79 -0.16 -1.82; Al(s) -1.21 1.52 -0.39; Al(s) -1.14 -1.66 -0.09; Cu(s) 2.91 -0.27 -0.22; Al(s) 1.83 2.49 -0.08"}, "run_times": ["a search for a fragment's poses with the learned potential PET-MAD (80 atoms): 515 s on 16 vCPUs (AMD EPYC).", "relaxations with a learned potential, and not DFT (80 atoms): 35 s on one shared H100.", "rev-vdW-DF2 relaxation of a slab, 6 runs (72 to 80 atoms): 53 to 233 s each on 16 vCPUs (AMD EPYC, Intel Xeon).", "rev-vdW-DF2 single point on a slab, with a search for lower electronic states, 3 runs (72 to 80 atoms): 18 to 515 s each on 16 vCPUs (AMD EPYC, Intel Xeon).", "r²SCAN+rVV10 single point on a slab, with a search for lower electronic states, 2 runs (72 to 80 atoms): 152 to 176 s each on 16 vCPUs (AMD EPYC, Intel Xeon).", "optB88-vdW single point on a slab, with a search for lower electronic states, 2 runs (72 to 80 atoms): 28 to 66 s each on 16 vCPUs (AMD EPYC).", "RPBE single point on a slab, with a search for lower electronic states, 2 runs (72 to 80 atoms): 21 to 31 s each on 16 vCPUs (AMD EPYC).", "rev-vdW-DF2 force constants of an adsorbate by finite differences in the DFT code, 2 runs (80 atoms): 511 to 550 s each on 16 vCPUs (Intel Xeon)."]}